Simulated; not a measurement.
{"formula": "CrS2IO8", "space_group": "C2/m", "property": "effective masses", "method": {"name": "r²SCAN+U without spin–orbit coupling or phonons, as the bare bands' conductivity masses, averaged over each edge's carriers at 300 K", "program": "The DFT code and BoltzTraP2 26.3.1"}, "notes": ["A carrier's mass is the harmonic mean over directions.", "The distance to the next band is the least at one k-point, among the states within 0.1 eV of the edge.", "Spin–orbit coupling on its heavy atoms can change the masses markedly.", "The moments are held in their order, which a real crystal may have lost at 300 K. Another order, even of nearly the same energy, can halve or double a heavy mass.", "Values are capped at 50 mₑ. A heavier mass is only rough, and the interpolation's noise can make it far too light.", "These masses can depend strongly on the U, and with the same U two codes differed by a quarter in one of our tests. Real carriers in such a crystal may hop as small polarons, which are left out.", "The remaining notes are on the crystal's structure and ground state.", "In our tests on oxides, the gap in r²SCAN with a U missed measured ones by 0.5 eV on average, and was about as often too wide as too narrow.", "With spin–orbit coupling a gap in r²SCAN+U is usually too narrow, so it needn't be nearer the real one than the gap without.", "r²SCAN+U can choose the wrong magnetic order, or give one to a crystal that really has none."], "caution": "Some of these results are doubtful; see the notes after them.", "structure": {"cell": {"a": 8.548, "b": 5.152, "c": 8.863, "beta": 101.97}, "sites": [["Cr", "2a", 0, 0, 0], ["S", "4i", 0.3133, 0, 0.8195], ["I", "2c", 0, 0, 0.5], ["O", "4i", 0.2002, 0, 0.9231], ["O", "4i", 0.2381, 0, 0.6539], ["O", "8j", 0.0843, 0.267, 0.1537]], "relaxed_in": "r²SCAN+U (U = 1 eV on Cr)", "starting_structure": "a calculated one from the Alexandria database"}, "values": {"electron_mass_mₑ": 1.1, "electron_masses_by_direction_mₑ": {"along [101]": 0.48, "along b": 1.4, "at 2° from [10−1]": "over 50"}, "electron_density_of_states_mass_mₑ": 4.2, "effective_density_of_conduction_states_at_300_K_per_cm3": 2.1e+20, "distance_to_the_next_conduction_band_of_its_spin_eV": 0.03, "hole_mass_mₑ": 5.1, "hole_masses_by_direction_mₑ": {"along b": 2.0, "along a": 11, "normal to the ab plane": "over 50"}, "hole_density_of_states_mass_mₑ": 7.7, "effective_density_of_valence_states_at_300_K_per_cm3": 5.3e+20, "distance_to_the_next_valence_band_of_its_spin_eV": 0.11}, "ground_state": {"method": "r²SCAN+U", "program": "dft", "energy_above_hull_meV_per_atom": 48, "magnetic_order": "antiferromagnetic"}, "notes_on_the_results": {"notes": ["Electrons: 0.48 mₑ along [101], 1.40 along b and 140 at 2° from [10−1], with a harmonic mean of 1.07. Their density-of-states mass, with all bands and valleys, is 4.18 mₑ. At the edge's own wavevector, the next band of its spin lies 0.08 eV higher. Among the states within 0.1 eV of the edge, that vertical distance falls to about 0.03 eV.", "Holes: 1.99 mₑ along b, 11.3 along a and 660 normal to the ab plane, with a harmonic mean of 5.05. Their density-of-states mass, with all bands and valleys, is 7.68 mₑ. At the edge's own wavevector, the next band of its spin lies 0.25 eV lower. Among the states within 0.1 eV of the edge, that vertical distance falls to about 0.11 eV.", "The magnetic cell is twice as large as the crystal's primitive cell. That folds the bands, so the next band can be the same one, brought from another wavevector."], "on_the_method": {"known_error": "We have no test on magnets or on bands as narrow as its holes', whose masses depend strongly on the functional and the U, and whose real carriers often hop as small polarons."}}, "run_times": {"this_property": ["r²SCAN+U single point with band energies, 6 runs (24 atoms, 120 k-points, spin-polarised): from 44 s (bands at 74 k-points) to 2.9 min (bands at 320 k-points) on 16 vCPUs (Intel Xeon), summing to 11 min.", "BoltzTraP2, band interpolation and Boltzmann transport (24 atoms, 12 bands, 589 irreducible k-points): 8 s on 4 vCPUs (AMD EPYC).", "Together these used 2.8 vCPU-hours."]}}